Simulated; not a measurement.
{"formula": "AgCr(PO4)2", "space_group": "P-1", "property": "magnetic ground state among collinear orders", "method": {"name": "r²SCAN+U (U = 1 eV on Cr)", "program": "dft", "known_error": "On oxides and halides with a U in our tests, it told rightly whether a magnet has a net moment or is an antiferromagnet in 158 of 184, missed measured ordered moments by 0.3 μB on average, and gave an order to 10 of 11 that really have none. Its competing phases and elements may have used one too. Put on one zero, their energies agreed within 0.13 meV per atom in nine of ten, but about one magnetic run in fifty ended in another state."}, "notes": ["The moments are spins alone, and a site's is that within a sphere whose radius is about 0.4 of its atom's shortest bond.", "A label such as O3 counts that element's sites, in the structure's order.", "The polarisation is averaged over about 0.1 eV.", "Moments that are too large can reverse the polarisation's sign, as they do in iron.", "With a U, an order of the d orbitals can distort a crystal far more than it really does."], "caution": "Some of these results are doubtful; see the notes after them.", "structure": {"cell": {"a": 4.661, "b": 4.883, "c": 7.49, "alpha": 93.66, "beta": 98.76, "gamma": 118.18}, "sites": [["Ag", "1a", 0, 0, 0], ["Cr", "1b", 0, 0, 0.5], ["P", "2i", 0.217, 0.5823, 0.288], ["O", "2i", 0.0341, 0.7089, 0.6439], ["O", "2i", 0.0795, 0.8175, 0.2777], ["O", "2i", 0.27, 0.4856, 0.1049], ["O", "2i", 0.4516, 0.2506, 0.5703]], "relaxed_in": "r²SCAN+U (U = 1 eV on Cr)", "starting_structure": "a calculated one from the Alexandria database"}, "values": {"magnetic_order": "ferrimagnetic", "kind_of_order_is_decided_in_this_method": true, "net_moment_μB_per_formula_unit": 1.01, "magnetisation_T": 0.08, "site_moments_μB": {"Ag": -0.42, "Cr": 1.76, "O3": -0.11, "O4": -0.09, "O2": -0.08}, "spin_polarisation_at_fermi_level_percent": 36, "list_of_orders": [{"order": "parallel spins on Cr with Ag opposed", "energy_meV_per_magnetic_atom": 0}, {"order": "spins opposed in all of the Cr–Cr pairs at 4.66 Å, all at 4.88 Å and none at 7.49 Å", "energy_meV_per_magnetic_atom": 10.0}, {"order": "spins opposed in none of the Cr–Cr pairs at 4.66 Å, all at 4.88 Å and none at 7.49 Å", "energy_meV_per_magnetic_atom": 40}, {"order": "spins opposed in all of the Cr–Cr pairs at 4.66 Å, none at 4.88 Å and none at 7.49 Å", "energy_meV_per_magnetic_atom": 43}]}, "ground_state": {"method": "r²SCAN+U", "program": "dft", "energy_above_hull_meV_per_atom": 78}, "notes_on_the_results": {"notes": ["By their coarse meshes of k-points, the list's energies can be several meV off.", "The crystal's relaxation moved far from the starting structure.", "The crystal's relaxation began in space group R-3 with 12 atoms in the primitive cell, and didn't keep that symmetry.", "This is the lowest state found from 35 collinear starts. The list's distances and energies, per Cr, are from rougher runs with fewer k-points, on one structure close to the final one. The list leaves out further states, from +59 up.", "The electrons with a U may settle in several states, and this is the lowest that a search found in this cell. The orbitals with a U have less symmetry than the starting structure, and the atoms were free to follow.", "The majority spin has a gap of 0.10 eV, with the Fermi level within 0.05 eV of its upper edge.", "The crystal comes out as a metal with its U, which suits insulators: a U favours moments, and an order of charges or orbitals that would open a gap can be missed."]}}